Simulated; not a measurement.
{"formula": "Al5O6(BO3)", "space_group": "Cmc2_1", "property": "electronic permittivity and Born charges", "method": {"name": "HSE06 perturbation theory, with the ions held, on the structure from r²SCAN", "program": "dft", "known_error": "In our tests of HSE06 on 19 crystals without moments, the electronic permittivity was typically 2% from the measured one, and at worst 35% too low."}, "notes": ["The indices and the reflectance, at normal incidence, hold well below the gap and above the vibrations, and the polarisability is by Clausius and Mossotti's relation. A single permittivity is a mean over directions, and the single index and the reflectance follow from the mean electronic permittivity. The principal indices are listed lowest first, and the birefringence is their spread.", "Tensors have x along a and y in the plane of a and b, and a Born tensor is that of the atom at its site's listed position, with a row for each direction of the field. An element's sites are numbered in the structure's order.", "The structure's stability wasn't tested in HSE06.", "The remaining notes are on the crystal's structure and ground state.", "The gap in r²SCAN is typically 20 to 30% too narrow, by our tests."], "values": {"electronic_permittivity": 2.54, "refractive_index": 1.59, "principal_refractive_indices": [1.581, 1.593, 1.605], "birefringence": 0.024, "reflectance_below_the_gap": 0.052, "electronic_polarisability_Å3_per_formula_unit": 13.3, "electronic_permittivity_tensor": [[2.58, 0, 0], [0, 2.5, 0], [0, 0, 2.54]], "born_charges_e": [{"site": "Al1", "mean": 2.86, "tensor": [[2.87, 0, 0], [0, 3.04, -0.19], [0, -0.28, 2.67]]}, {"site": "Al2", "mean": 2.64, "tensor": [[2.5, 0, 0], [0, 2.44, -0.23], [0, -0.28, 2.98]]}, {"site": "Al3", "mean": 2.65, "tensor": [[2.49, 0, 0], [0, 2.78, 0.44], [0, 0.32, 2.67]]}, {"site": "Al4", "mean": 2.94, "tensor": [[3.11, 0.03, -0.02], [0.06, 2.78, -0.14], [-0.23, -0.04, 2.93]]}, {"site": "B", "mean": 2.2, "tensor": [[2.91, 0, 0], [0, 1.83, 1.21], [0, 1.12, 1.85]]}, {"site": "O1", "mean": -1.85, "tensor": [[-1.92, 0, 0], [0, -2.02, -0.34], [0, -0.43, -1.62]]}, {"site": "O2", "mean": -1.78, "tensor": [[-1.09, 0, 0], [0, -2.08, -0.32], [0, -0.29, -2.18]]}, {"site": "O3", "mean": -1.88, "tensor": [[-1.83, 0, 0], [0, -1.78, -0.32], [0, -0.32, -2.03]]}, {"site": "O4", "mean": -1.86, "tensor": [[-1.79, 0, 0], [0, -2.05, 0.16], [0, 0.14, -1.75]]}, {"site": "O5", "mean": -1.76, "tensor": [[-1.65, 0, 0], [0, -1.87, 0.88], [0, 0.84, -1.75]]}, {"site": "O6", "mean": -1.76, "tensor": [[-2.38, 0.43, 0.16], [0.48, -1.35, -0.47], [0.18, -0.51, -1.56]]}, {"site": "O7", "mean": -1.78, "tensor": [[-1.98, -0.24, -0.34], [-0.23, -1.58, 0.42], [-0.32, 0.32, -1.79]]}]}, "structure": {"cell": {"a": 5.678, "b": 14.997, "c": 7.698}, "sites": [["Al", "4a", 0, 0.0563, 0.0001], ["Al", "4a", 0, 0.2031, 0.3508], ["Al", "4a", 0, 0.2444, 0], ["Al", "8b", 0.248, 0.116, 0.6844], ["B", "4a", 0, 0.4847, 0.4623], ["O", "4a", 0, 0.0456, 0.6115], ["O", "4a", 0, 0.1478, 0.1473], ["O", "4a", 0, 0.1695, 0.8161], ["O", "4a", 0, 0.3088, 0.2489], ["O", "4a", 0, 0.4536, 0.0911], ["O", "8b", 0.2104, 0.4523, 0.398], ["O", "8b", 0.2428, 0.1903, 0.4843]], "relaxed_in": "r²SCAN", "starting_structure": "a calculated one from the Materials Project"}, "ground_state": {"method": "r²SCAN", "program": "dft", "energy_above_hull_meV_per_atom": 0, "magnetic_order": "none"}, "run_times": {"this_property": ["HSE06 single point (30 atoms, 10 k-points): 16 s on 16 vCPUs (AMD EPYC).", "HSE06 DFPT permittivity and Born charges with their ground state (30 atoms, 10 k-points): 5.2 min on 16 vCPUs (AMD EPYC).", "Together these used 88 vCPU-minutes."]}}